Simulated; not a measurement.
{"formula": "RbK2Te3", "space_group": "Cmcm", "property": "electric field gradients and quadrupole couplings", "method": {"name": "r²SCAN+rVV10", "program": "dft", "known_error": "In our tests on 74 crystals, 83 quadrupole couplings of various elements lay typically 10% from the measured ones, and within 25% four times in five, though small ones can be far off."}, "notes": ["The gradients are for atoms at rest. Vzz is the tensor's principal value of largest size. A coupling is the size of eQVzz/h, for the isotope's tabulated quadrupole moment Q (Stone, IAEA, INDC(NDS)-0833, 2021). A site's number counts its element's sites in the structure's order.", "Spin–orbit coupling is left out, which can move the gradients at and beside Te. In our tests it moved some heavy elements' by next to nothing, and Bi's in Bi₂Se₃ by over half."], "caution": "Some of these results are doubtful; see the notes after them.", "structure": {"cell": {"a": 17.669, "b": 9.615, "c": 6.1}, "sites": [["Rb", "4c", 0, 0.1684, 0.25], ["K", "8g", 0.1793, 0.6725, 0.25], ["Te", "4c", 0, 0.5414, 0.25], ["Te", "8e", 0.1679, 0, 0]], "relaxed_in": "r²SCAN+rVV10", "starting_structure": "a calculated one from the Alexandria database"}, "values": {"sites": {"Rb": {"Vzz_1e21_V_per_m2": 1.61, "asymmetry": 0.53, "isotope": "87Rb", "quadrupole_coupling_size_MHz": 5.19, "highest_NQR_line_MHz": 2.71}, "K": {"Vzz_1e21_V_per_m2": 1.26, "asymmetry": 0.91, "Vzz_axis": "along c", "isotope": "39K", "quadrupole_coupling_size_MHz": 1.84, "highest_NQR_line_MHz": 1.04}, "Te1": {"Vzz_1e21_V_per_m2": 80.4, "asymmetry": 0.3}, "Te2": {"Vzz_1e21_V_per_m2": 79.2, "asymmetry": 0.01}}}, "ground_state": {"method": "r²SCAN+rVV10", "program": "dft", "energy_above_hull_meV_per_atom": 77, "magnetic_order": "none"}, "notes_on_the_results": {"notes": ["At Rb, Te1 and Te2, a coarser mesh of k-points may change the gradient by up to a quarter, or by 0.04 × 10²¹ V/m² where it is small.", "Where the asymmetry is near 1, Vzz's sign and axis say little."]}, "run_times": {"this_property": ["r²SCAN+rVV10 single point with electric field gradients, 2 runs (12 atoms): 19 s (180 k-points) and 42 s (420 k-points) on 16 vCPUs (Intel Xeon)."]}}